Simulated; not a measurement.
{"formula": "C8H8N6O12", "space_group": "P-1", "property": "orbital make-up of the electronic states", "method": {"name": "r²SCAN+rVV10, with Löwdin's projections of the states", "program": "our DFT code", "known_error": "In our tests on 61 crystals, our DFT code and VASP agreed within 0.05 eV on a centre and 1 point on a share nine times in ten, but another choice of orbitals often changes a share by 10 to 60% of itself, and typically moves a centre by 0.1 eV, or by 0.3 for an early metal's d and 0.7 for a metal's p."}, "notes": ["Our DFT code projects the states on free atoms' orbitals, made orthogonal by Löwdin's method, and our own script averages over energy, so counts and shares are approximate.", "A shell's centre is the mean energy of the middle 80% of its filled states, over all its element's atoms, and its marks are the means around their 10% and 90% points. Its count includes its share of the bonds, so a formally empty shell has one too.", "What a shell has below the lowest energy that is counted, as in the 2s bands of N, O and F, is left out, so its count can be short.", "Energies are from the valence-band top, and states are counted down to −12 eV. A shell may have gaps between its marks, so its centre is a mean and needn't be a level. Weight in a distant band can pull a mark far out, and the centre too.", "The shares of the highest filled and the lowest empty state are means over any states that are degenerate with them. Those within 0.3 eV can differ, since a flatter band nearby can outweigh that state.", "The rest of the states lies in shells that aren't named, such as most elements' outer s, or in no orbital, as between the atoms.", "The remaining notes are on the crystal's structure and ground state.", "In a crystal of molecules, the gap in r²SCAN+rVV10 was typically 35 to 45% narrower than by G₀W₀ in our tests."], "values": {"filled_shells": {"C 2p": {"electrons_per_atom": 2.3, "centre_eV": -4.83, "lower_mark_eV": -9.3, "upper_mark_eV": -1.9}, "H 1s": {"electrons_per_atom": 0.7, "centre_eV": -4.21, "lower_mark_eV": -8.9, "upper_mark_eV": -2.2}, "O 2p": {"electrons_per_atom": 4.3, "centre_eV": -3.57, "lower_mark_eV": -8.4, "upper_mark_eV": -0.9}, "N 2p": {"electrons_per_atom": 2.2, "centre_eV": -6.3, "lower_mark_eV": -9.4, "upper_mark_eV": -1.1}}, "shares_within_0.3_eV_of_the_valence_band_top_percent": {"O 2p": 81, "C 2p": 11, "N 2p": 4, "H 1s": 2, "the rest": 3}, "shares_within_0.3_eV_of_the_conduction_band_bottom_percent": {"O 2p": 57, "N 2p": 34, "C 2p": 3, "the rest": 6}, "shares_of_the_highest_filled_state_percent": {"O 2p": 78, "C 2p": 12, "N 2p": 6, "H 1s": 1, "the rest": 3}, "shares_of_the_lowest_empty_state_percent": {"O 2p": 57, "N 2p": 34, "C 2p": 3, "the rest": 6}}, "structure": {"cell": {"a": 8.611, "b": 8.557, "c": 10.366, "alpha": 84.68, "beta": 88.95, "gamma": 71.36}, "sites": [["C", "2i", 0.0027, 0.1442, 0.2676], ["C", "2i", 0.0137, 0.7141, 0.2851], ["C", "2i", 0.0301, 0.0167, 0.735], ["C", "2i", 0.1625, 0.2076, 0.7686], ["C", "2i", 0.2394, 0.4942, 0.2206], ["C", "2i", 0.3424, 0.4336, 0.1078], ["C", "2i", 0.3819, 0.3068, 0.7017], ["C", "2i", 0.4987, 0.3015, 0.5939], ["H", "2i", 0.0209, 0.6275, 0.3703], ["H", "2i", 0.1838, 0.2555, 0.8581], ["H", "2i", 0.2778, 0.4812, 0.0163], ["H", "2i", 0.4487, 0.4769, 0.1109], ["H", "2i", 0.4304, 0.3721, 0.5082], ["H", "2i", 0.3868, 0.2988, 0.117], ["H", "2i", 0.4075, 0.647, 0.3802], ["H", "2i", 0.4465, 0.8252, 0.4312], ["O", "2i", 0.005, 0.3625, 0.1106], ["O", "2i", 0.0771, 0.1108, 0.0547], ["O", "2i", 0.0852, 0.608, 0.6356], ["O", "2i", 0.1142, 0.6363, 0.1846], ["O", "2i", 0.1649, 0.0941, 0.4556], ["O", "2i", 0.2441, 0.7616, 0.6226], ["O", "2i", 0.2597, 0.4332, 0.3312], ["O", "2i", 0.2686, 0.7827, 0.8893], ["O", "2i", 0.2792, 0.2192, 0.6748], ["O", "2i", 0.2902, 0.0863, 0.2712], ["O", "2i", 0.3702, 0.3777, 0.7983], ["O", "2i", 0.392, 0.966, 0.9103], ["N", "2i", 0.0277, 0.2161, 0.1298], ["N", "2i", 0.0725, 0.8498, 0.3151], ["N", "2i", 0.1225, 0.7282, 0.6567], ["N", "2i", 0.1687, 0.0352, 0.7897], ["N", "2i", 0.1719, 0.1053, 0.3392], ["N", "2i", 0.285, 0.9198, 0.8693]], "relaxed_in": "r²SCAN+rVV10", "starting_structure": "a measured one from the Crystallography Open Database"}, "ground_state": {"method": "r²SCAN+rVV10", "program": "our DFT code", "energy_above_hull_meV_per_atom": 628, "magnetic_order": "none"}, "notes_on_the_results": {"notes": ["The remaining notes are on the crystal's structure and ground state.", "Its volume ends 7% smaller than in the measured structure from which it began. The calculation leaves out thermal and zero-point expansion."]}, "run_times": {"this_property": ["Our DFT code, r²SCAN+rVV10 single point with density of states (68 atoms, 3×3×3 k-mesh, 294-point k-mesh for the density of states): 6.4 min on 16 vCPUs (Intel Xeon)."]}}